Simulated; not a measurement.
{"formula": "FeAl", "space_group": "P4/mmm", "property": "pair of antisites", "of": {"defect": "Al and Fe on each other's sites", "charge": 0}, "method": {"name": "r²SCAN supercell, relaxed in a fixed cell", "program": "dft", "known_error": "It wasn't checked against measurement; in seven tests a larger cell changed it by up to 0.34 eV, and may change it by more where the two atoms aren't neighbours or leave their sites."}, "notes": ["Two nearby atoms of unlike elements, from among Al and Fe, were exchanged in an antiferromagnetic supercell of 64 atoms that repeats every 10.2 Å, and all atoms were relaxed in the fixed cell.", "The remaining notes are on the crystal's structure and ground state.", "A real form can lie above another if it is made at high pressure or temperature. DFT can also misrank two forms, as r²SCAN puts rutile above anatase, and hcp Co above bcc.", "r²SCAN puts the magnetic metals Cr, Fe and Co too low in energy beside many of their compounds, so one that has been made can seem unstable, most of all where that element is among its competing phases.", "r²SCAN can give a metal moments that are too large, or that the real one lacks, and can choose the wrong order."], "caution": "Some of these results are doubtful; see the notes after them.", "values": {"energy_to_exchange_two_nearby_atoms_eV": 1.08}, "structure": {"cell": {"a": 3.052, "c": 2.711}, "sites": [["Fe", "1a", 0, 0, 0], ["Al", "1d", 0.5, 0.5, 0.5]], "relaxed_in": "r²SCAN", "starting_structure": "a measured one from the Crystallography Open Database"}, "ground_state": {"method": "r²SCAN", "program": "dft", "energy_above_hull_meV_per_atom": 45, "magnetic_order": "antiferromagnetic"}, "notes_on_the_results": {"notes": ["The pair is Al–Fe (2.55 Å), whose exchange takes 1.08 eV.", "The mean distance to the atoms that were nearest to each site goes from 2.58 to 2.56 Å with Fe on Al's site (3 Al and 7 Fe, which end at 2.47 to 2.74 Å) and from 2.58 to 2.63 Å with Al on Fe's site (3 Fe and 7 Al, which end at 2.47 to 2.72 Å).", "The exchanged atoms' moments: Fe +2.6 μB, against −2.3 on its own site. Each is counted in a sphere whose size follows the atom's shortest bond, so part of a change can come from that. It has a net moment of 5.01 μB.", "A learned potential (PET-OMat) gave DFT its first guess. It finds the crystal itself ready to distort, which may be its own error, so it didn't look for other minima, and one may be lower.", "The remaining notes are on the crystal's structure and ground state.", "The crystal's relaxation began in space group Pm-3m with 2 atoms in the primitive cell, and didn't keep that symmetry.", "Another structure of this formula, one built by analogy with a form of FeGa, in space group R-3m, lies 34 meV per atom below the crystal."]}, "run_times": {"this_property": ["The learned potential PET-OMat, relaxations of a supercell with an antisite pair (64 atoms, 1 defect position): 17 s on 16 vCPUs (Intel Xeon).", "r²SCAN relaxation in a fixed cell, 3 runs (64 atoms, 3×3×3 k-mesh, spin-polarised): from 2.0 min (5 steps) to 2.3 min (8 steps) on 16 vCPUs, summing to 6.4 min.", "r²SCAN single point, 3 runs (spin-polarised): from 4 s (4 atoms, 432 k-points) to 3.0 min (64 atoms, 3×3×3 k-mesh) on 4 vCPUs, summing to 3.2 min.", "r²SCAN single point (64 atoms, 192 k-points, spin-polarised): 13 s on one H100 GPU.", "Together these used 2.0 vCPU-hours and 13 s of an H100.", "Its runs, timed or not, include those on the perfect crystal."]}}